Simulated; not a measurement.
{"formula": "CH3NH3AsO2·H2O", "space_group": "P2_1", "property": "piezoelectric response", "method": {"name": "r²SCAN+rVV10, from the Berry phases and stresses of strained cells, the Born charges and the vibrations at Γ, at 0 K, with the response to a field in r²SCAN", "program": "dft", "known_error": "In our tests of r²SCAN on three crystals like wurtzite, d₃₃ was 2 to 20% from the measured one, and a soft crystal's coefficients, or those whose electrons' and atoms' parts largely cancel, can be much further off."}, "notes": ["The H nuclei's zero-point motion is left out, and can change the response greatly where a hydrogen bond is short or a group of atoms turns easily.", "The coefficients are the independent ones of one domain, in Voigt's notation, with x along a and y in the plane of a and b. e is for a held strain, and d for a free crystal. Both change sign in the inverted crystal.", "The remaining notes are on the crystal's structure and ground state.", "The gap in r²SCAN+rVV10 is typically 20 to 30% too narrow, by our tests."], "caution": "Some of these results are doubtful; see the notes after them.", "values": {"largest_longitudinal_e_C_per_m2": 0.1, "largest_longitudinal_d_pC_per_N": 3.5, "largest_shear_d_pC_per_N": null, "size_of_hydrostatic_d_pC_per_N": 1.9, "largest_longitudinal_g_mV_m_per_N": 63.6, "largest_thickness_coupling_k2_percent": 0.3, "largest_shear_thickness_coupling_k2_percent": 0.7, "largest_clamped_film_e31f_C_per_m2": 0.12, "largest_harvesting_figure_GPa": 0.26, "e_C_per_m2": {"e14": 0.03, "e16": 0.0, "e21": 0.07, "e22": -0.1, "e23": 0.03, "e25": -0.03, "e34": -0.02, "e36": 0.02}, "d_pC_per_N": null, "elastic_constants_GPa": {"C11": 25.6, "C12": 19.0, "C13": 17.3, "C22": 56.7, "C23": 16.5, "C33": 28.6, "C44": 8.2, "C55": 8.1, "C66": 17.6, "C15": 1.7, "C25": 0.6, "C35": -1.0, "C46": -2.4}}, "structure": {"cell": {"a": 5.411, "b": 4.652, "c": 10.226, "beta": 94.47}, "sites": [["C", "2a", 0.0411, 0, 0.1603], ["H", "2a", 0.1102, 1.0002, 0.3623], ["H", "2a", 0.1212, 0.4986, 0.9097], ["H", "2a", 0.149, 0.1939, 0.1462], ["H", "2a", 0.1491, 0.6806, 0.6899], ["H", "2a", 0.1453, 0.3096, 0.6904], ["H", "2a", 0.1549, 0.8116, 0.145], ["H", "2a", 0.4206, 0.0025, 0.85], ["H", "2a", 0.4989, 0.8283, 0.9804], ["As", "2a", 0.4371, 0.4883, 0.395], ["O", "2a", 0.3004, 0.9944, 0.6877], ["O", "2a", 0.4349, 0.1094, 0.4431], ["O", "2a", 0.4859, 0.5156, 0.0635], ["N", "2a", 0.0415, 0.4964, 0.7048]], "relaxed_in": "r²SCAN+rVV10", "starting_structure": "a measured one from the Crystallography Open Database"}, "ground_state": {"method": "r²SCAN+rVV10", "program": "dft", "energy_above_hull_meV_per_atom": 66, "magnetic_order": "none"}, "notes_on_the_results": {"notes": ["Strain coefficients, for a free crystal, as calculated but too unsure to count: d₁₄ = 3.8, d₁₆ = 0.4, d₂₁ = 6.0, d₂₂ = −3.5, d₂₃ = −0.6, d₂₅ = −5.0, d₃₄ = −2.2 and d₃₆ = 0.9 pC/N.", "The longitudinal e is largest in size along b, at −0.10 C/m². Of that, +0.29 comes from the electrons with the atoms held, and −0.39 from the atoms' shifts, to which the vibration at 447 cm⁻¹ (66% O and 33% As, by kinetic energy) gives −0.23.", "A plate's most nearly longitudinal thickness vibration has a coupling k² of up to 0.3%, with the plate's normal along b. Along it, the static permittivity with the cell held is 6.0, and the stiffness against stretching is 57 GPa. A shear thickness vibration's k² is up to 0.7%, with the normal along (x, y, z) = (−0.71, −0.71, 0.07). Its motion is along (x, y, z) = (0.82, −0.55, −0.13), with an e of 0.06 C/m² in size and a stiffness at zero field of 9.4 GPa. The static permittivity along that normal is 5.2.", "In a film that its substrate holds in the plane, the transverse coefficient e₃₁,f, which is the charge on its faces for a stretch in the plane, is up to 0.12 C/m² in size, with the film's normal along b. With that normal, e₃₁,f is +0.12 C/m² for a stretch along (x, y, z) = (0.88, 0.00, −0.48), against +0.04 for one across that. Of the +0.12, −0.11 comes from the electrons with the atoms held, and +0.23 from the atoms' shifts. The harvesting figure e₃₁,f²/ε is up to 0.26 GPa, with the normal along b, where the film's relative permittivity is 6.1.", "The strain coefficients d are too unsure to count one by one, since together they would change by more than a quarter with C₁₁, C₂₂, … C₆₆ each 1 GPa stiffer and the vibrations stiffer by their likely error. Most of that change comes from the vibrations, the lowest of which is at 54 cm⁻¹. So stiffened, the largest shear coefficient would be 6.0 pC/N. The largest longitudinal d is less sensitive, and is 3.5 pC/N in size, with the field along b. A plate's largest voltage coefficient g is less sensitive, and is 63.6 mV m/N in size, with the field along b. The hydrostatic coefficient, which is the polarisation that an equal pressure on all sides gives, is less sensitive, and is 1.9 pC/N in size. For a field along the polar axis, in whichever sense gives the larger result, the least of the three principal strain coefficients is −3.5 pC/N.", "Those oversensitive figures came out as follows: the largest shear coefficient 8.3 pC/N.", "The electrons' and the atoms' parts largely cancel, so e and the figures that follow from it are rough."]}, "run_times": {"this_property": ["r²SCAN+rVV10 finite-difference Γ-point phonons with their ground state (28 atoms, 40 k-points): 3.9 min on 16 vCPUs (AMD EPYC).", "r²SCAN DFPT permittivity and Born charges with their ground state (28 atoms, 40 k-points, further k-points of its own for the field's response): 8 s on 16 vCPUs (AMD EPYC).", "r²SCAN+rVV10 single point with Berry-phase polarisation, 9 runs (28 atoms, 90 k-points): 8 to 11 s each on 16 vCPUs (AMD EPYC), summing to 87 s.", "Together these used 87 vCPU-minutes."]}}